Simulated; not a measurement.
{"formula": "Au2(SeO3)2(SeO4)", "space_group": "Cmc2_1", "property": "point defect", "of": {"defect": "interstitial Au"}, "method": {"name": "HSE06 supercell at one k-point, with the atoms held where r²SCAN+rVV10 left them after a search in PBEsol, and corrected for its size", "program": "VASP 6.6.1, with our DFT code for the band gap and the permittivities, and pydefect 0.10.1 for the correction", "known_error": "This sort of defect wasn't checked systematically, but donors' levels deeper than 0.1 eV were 0.3 eV from measured ones on average, and anion vacancies' 0.5 eV."}, "notes": ["Charges from +3 to −1 were calculated, in a supercell of 90 atoms whose images lie 10.4 Å apart. There, at one mean-value k-point, away from Γ, VASP relaxed twelve defect structures with PBEsol, and then, with r²SCAN+rVV10, the best at each charge that the defect held. A relaxation stops, often at its first step in the second functional, once it is predicted to gain under 4 meV more in the first or 8 meV in the second, and that gain is counted. One that runs out of steps may have up to 50 meV left. The size correction (after Kumagai and Oba) uses a static permittivity of 4.3 to 8.4 by axis.", "VASP then ran HSE06 on three of the defect's structures and on the perfect cell, with the atoms held. Those are the states that were stable in r²SCAN or might become so, with any other spin that lay lowest in PBEsol but that neither of the two could hold, and the hybrid hasn't tested any other charge. The valence-band top is the perfect cell's highest level, moved by r²SCAN's step from its k-point to the true top, and the gap of 2.7 eV is HSE06's by our DFT code. These values leave out spin–orbit coupling, which widens the ground state's gap by 0.08 eV.", "Where Au has a partly filled d or f shell, its levels are less sure, since its structures and spins come from semilocal functionals, and a hybrid too can misplace such a shell.", "Each charge's spin was chosen at a k-point that splits degenerate levels, and in PBEsol unless another came close there, so a higher one may be the true one. Only its likeliest places were calculated, so a lower one may have been missed. Only the nearest neighbours are listed, so longer bonds may be left out.", "The remaining notes are on the crystal's structure and ground state.", "In our tests on compounds of Rh, Ir, Pd, Pt or Au with oxygen or a halogen, the gap in r²SCAN+rVV10 was typically 30 to 50% narrower than HSE06's, which may itself be too wide."], "caution": "Some of these results are doubtful; see the notes after them.", "values": {"host_band_gap_eV": 2.67, "stable_charges": [2, 1, 0], "further_charges_may_be_stable": true, "transition_levels": [{"charges": "+2/+1", "above_valence_band_eV": 0.46, "below_conduction_band_eV": 2.2}, {"charges": "+1/0", "above_valence_band_eV": null, "below_conduction_band_eV": null}]}, "structure": {"cell": {"a": 16.738, "b": 6.293, "c": 8.269}, "sites": [["Au", "8b", 0.1597, 0.0324, 0], ["Se", "4a", 0, 0.1351, 0.6558], ["Se", "8b", 0.1605, 0.4587, 0.3785], ["O", "4a", 0, 0.2349, 0.476], ["O", "4a", 0, 0.2897, 0.8111], ["O", "8b", 0.0793, 0.0362, 0.1783], ["O", "8b", 0.1533, 0.3461, 0.0219], ["O", "8b", 0.1698, 0.2776, 0.535], ["O", "8b", 0.2402, 0.0287, 0.8212]], "relaxed_in": "r²SCAN+rVV10", "starting_structure": "a measured one from the Crystallography Open Database"}, "ground_state": {"method": "r²SCAN+rVV10", "program": "our DFT code", "energy_above_hull_meV_per_atom": 8, "magnetic_order": "none"}, "notes_on_the_results": {"notes": ["As the Fermi level rises through the gap, the defect's charge goes from +2 to +1, then 0. (+2/+1) lies 0.46 eV above the valence-band top and 2.20 eV below the conduction-band bottom. (+1/0) isn't settled: at a charge of 0, its electron might trap itself in so polar a crystal, and no distortion that would trap it was calculated. It isn't known whether the defect can turn negative.", "Counting from the valence-band top, the study from r²SCAN+rVV10's energies, in the same gap, has (+2/+1) at 0.61 eV; (+1/0) not settled.", "At a charge of +1, it has 2 O at 2.10 to 2.15 Å. At a charge of +2, with one unpaired electron and 62% of the atoms' spin on one Au, it has 3 O at 2.07 to 2.48 Å.", "HSE06 often makes so wide a gap too narrow, by a few tenths of an eV or, in the widest, by over 2 eV, so levels may lie further from one edge or both than is given, and one just inside the true gap may be missed."]}, "run_times": {"this_property": ["Our DFT code, r²SCAN single point (30 atoms, 24 k-points): 29 s on 4 vCPUs (AMD EPYC).", "Our DFT code, r²SCAN single point (30 atoms, 96 k-points): 18 s on 16 vCPUs (AMD EPYC).", "Our DFT code, r²SCAN single point with band energies (30 atoms, 24 k-points, bands at 49 k-points): 26 s on 16 vCPUs (AMD EPYC).", "Our DFT code, r²SCAN single point with band energies, 2 runs (30 atoms): 30 s (24 k-points, bands at 8 k-points) and 31 s (48 k-points, bands at 4 k-points) on 4 vCPUs.", "Our DFT code, HSE06 single point (30 atoms, 48 k-points): 2.3 min on 32 vCPUs (AMD EPYC).", "Our DFT code, r²SCAN DFPT Γ-point phonons, permittivity and Born charges with their ground state (30 atoms, 48 k-points, further k-points of its own for the field's response): 12 s on one H100 GPU.", "pydefect, finite-size charge corrections, 17 runs: 2 to 3 s each on 4 vCPUs, summing to 39 s.", "Its runs, timed or not, include those on the perfect crystal, and the semilocal search for the defect's structures."]}}